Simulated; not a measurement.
{"film": "amorphous In–Ga–Zn oxide (In:Ga:Zn = 3:1:1)", "defect": "one added H", "method": "Plane-wave PAW DFT in VASP 6.6.1, with the potentials In_d, Ga_d_GW, Zn, O and H, at 450 eV, in a periodic amorphous cell of about 72 metal atoms, made self-consistent at the one k-point (¼, ¼, ¼). Each run begins with a rough one in PBEsol, which in a charged cell gives a BRMIX warning, as it starts from neutral atoms. Every run is a single point at a structure that r²SCAN relaxed in our DFT code, in a cell that a learned potential had quenched. A defect's structure is a minimum from a search about one site. It needn't be the lowest there, nor its charge the stable one. The cell has one defect for about 100 O, and a uniform background cancels any charge. Its O are matched to the perfect film's by the least movement, which also names any vacant site, and a distance from the defect is from the nearest of that site and its H. r²SCAN and LAK are meta-GGAs, and HSE06 is a screened hybrid. A shift is a core electron's binding energy, as XPS sees it, less its element's mean in the perfect cell. An initial-state shift has no hole, and is that of the depth of r²SCAN's 1s level, for the metals too. A shift with the hole comes from the cost in total energy of taking an electron from one atom's O 1s, In 3d, Ga 2p or Zn 2p shell and out of the cell, while the valence electrons relax, without spin, and the atoms and the other core electrons are held. That cost less the 1s level's depth is set against its mean over eight O, or two atoms of that metal, drawn at random from the perfect cell, and the difference is added to the initial-state shift. A defect's cell is aligned with the perfect one on the levels of the half of the atoms that lie furthest from the defect. The atoms described are any hydroxyl's O, the nearest metal to any H on metal and, where electrons are trapped, the nearby metal or pair of metals whose spheres gain most s electrons in r²SCAN. Beside an H, those must also match the metals that hold the electrons in our DFT code. If that leaves no O or no metal, the most changed one is added, which is that within 4 Å whose 1s level the defect moves most, up or down. In, Ga and Zn count as bonded to O within 2.65, 2.35 and 2.5 Å, and to H within 2.45, 2.2 and 2.25, and H to O within 1.3.", "film's_making": "The film is modelled by 8 cubic, periodic and stoichiometric cells of 168 atoms, with no surface and no hydrogen of their own. A learned potential cooled each from a melt, at 10 K/ps from 1,900 to 700 K, at no pressure. r²SCAN relaxed the cells to zero pressure, though a cube keeps a shear stress of about 1 GPa, and aged them: it put a vacancy (neutral, and +2) or a proton at each O, or a hydride beside each metal atom, relaxed, undid that and relaxed again, and kept any form that was over 0.04 eV lower with no O–O or metal–metal bond. A wider search can still find lower ones. A sputtered or ALD film isn't made so, and its structure may differ.", "known_errors": "An initial-state shift can have the wrong sign beside a defect: in our first 450 or so defects, r²SCAN's hole added 0.4 to 1.0 eV at a hydroxyl, and took 0.3 to 1.0 eV from a metal with trapped electrons, 0.2 ± 0.1 from a hydride's metal and 0.1 ± 0.2 from an O beside a vacancy. Beside a charged defect that was alone, with no free carriers, the shifts would be roughly 0.2 eV higher for each positive charge and lower for each negative one, which can be 100% of them, and that isn't added. The few drawn atoms leave the zero of the shifts with a hole unsure by about 0.04 eV, or 8% of a shift of 0.5 eV. In five defects' cells, a cutoff of 600 eV or four k-points moved r²SCAN's shifts by at most 0.01 eV, or 2% of their mean size. Between gases, such shifts were within about 5% of those of PySCF with all electrons, though each metal had only two or three gases. No larger cell was tried, and no second code has repeated a film.", "lab_check": "Against hydroxyls' measured O 1s shifts in eight crystalline hydroxides and oxyhydroxides, r²SCAN's were 14% (0.16 eV) off on average, mostly too small, which passes our bar of 25%. LAK's and HSE06's were 12% off. In amorphous InGaZnO₄, ZnGa₂O₄ and ZnAl₂O₄, seven separations of O 1s from a metal's line, less the same in that metal's own oxide, were 92% (0.23 eV) off in r²SCAN, which misses that bar, though the sources themselves scatter by 0.1 to 0.3 eV. The shifts of metal–metal bonds in GaSe and InSe had the right sign and were 33% too small, but are too few for a test. No shift at a vacancy or a hydride was checked.", "series": "XPS shifts: added H atoms in amorphous In–Ga–Zn oxide (In:Ga:Zn = 3:1:1)", "cell": {"name": "cell 4, site 144", "atoms_with_no_defect": "In42 Ga14 Zn14 O98", "side_Å": 13.01, "film's_density_g/cm³": 6.27}, "charge": "−1", "hydrogen_is": "H on metal", "atoms_within_4_Å_of_the_defect_or_described_below,_by_their_numbers_in_this_cell,_xyz_in_Å": "H 168: 0.00 0.00 0.00; Ga 47: -1.35 -0.31 -0.93; In 23: 1.05 0.00 1.45; O 116: -1.90 1.37 -0.13; O 103: -0.20 -0.81 -2.30; O 144: 2.49 -0.17 -0.13; O 112: -2.30 -1.26 0.37; Zn 57: 1.80 -0.97 -1.78; O 155: 0.91 -2.40 1.06; O 80: 0.73 2.19 1.65; O 151: -0.78 -0.63 2.67; In 6: -1.08 -2.53 1.68; In 8: -2.64 0.37 1.88; In 14: -1.06 3.09 0.83; O 122: -2.84 0.04 -2.15; O 117: 2.35 2.30 -1.65; O 92: 2.73 0.18 2.68; Zn 65: 3.51 1.67 -0.28; O 164: -1.80 2.29 2.72", "about_this_form": ["This form came from a search for H on metal, which usually isn't the lowest at this charge: in r²SCAN a hydroxyl beside a metal–metal bond is often lower."], "atoms": [{"line": "O 1s of atom 144", "is": "the most changed O within 4 Å", "neighbours_(and_how_many_O_each_metal_has)": "Zn at 1.96 Å (4 O), Zn at 1.98 Å (5 O), Zn at 2.11 Å (4 O), In at 2.14 Å (5 O)", "from_the_defect_Å": 2.5, "in_the_perfect_film": "Zn at 1.96 Å (4 O), Zn at 2.06 Å (5 O), In at 2.08 Å (5 O), Zn at 2.14 Å (4 O)", "moved_from_there_Å": 0.18, "initial-state_shift_in_r²SCAN_eV": -0.5, "of_which_the_change_from_the_perfect_film_eV": -0.42, "shift_with_the_hole_eV": {"r²SCAN": -0.62, "LAK": -0.69, "HSE06": -0.67}}, {"line": "Ga 2p of atom 47", "is": "the nearest metal to an H on metal", "neighbours": "O at 1.86, 1.87, 1.94 and 1.96 Å; H at 1.67 Å; nearest metal Ga at 3.07 Å", "from_the_defect_Å": 1.67, "in_the_perfect_film": "O at 1.80, 1.82, 1.88 and 1.89 Å; nearest metal Ga at 3.03 Å", "moved_from_there_Å": 0.17, "initial-state_shift_in_r²SCAN_eV": -0.14, "of_which_the_change_from_the_perfect_film_eV": -0.27, "shift_with_the_hole_eV": {"r²SCAN": -0.35, "LAK": -0.36, "HSE06": -0.36}}], "other_atoms_within_4_Å": {"columns": "the atom (and its neighbours), its distance from the defect in Å, its initial-state shift in r²SCAN, and the change in that from the perfect film, in eV", "rows": ["In 23 (5 O and 1 H, was 5 O) 1.79 0.02 -0.41", "O 116 (In2Ga2) 2.35 0.28 -0.36", "O 103 (InGaZn) 2.44 -0.08 -0.30", "O 112 (In2Ga) 2.65 -0.33 -0.28", "Zn 57 (4 O) 2.71 0.11 0.01", "O 155 (In4) 2.78 0.15 -0.21", "O 80 (In4) 2.84 -0.01 -0.17", "O 151 (In3Zn) 2.85 0.23 -0.28", "In 6 (5 O) 3.23 0.33 -0.05", "In 8 (6 O) 3.26 -0.16 -0.13", "In 14 (6 O) 3.38 0.15 -0.07", "O 122 (In2Ga2, was In2Ga) 3.57 0.51 -0.12", "O 117 (GaZn2) 3.68 -0.20 0.02", "O 92 (In2Zn2) 3.83 -0.22 -0.03", "Zn 65 (4 O) 3.90 0.08 -0.06", "O 164 (In4) 3.98 0.28 -0.10"]}, "initial-state_shifts_in_r²SCAN_of_the_cell's_98_O": {"mean_change_from_the_perfect_film_of_the_11_within_4_Å_eV": -0.2, "greatest_eV": {"here": 0.75, "at_the_same_sites_in_the_perfect_film": 0.81}, "number_over_+0.8_eV": {"here": 0, "at_the_same_sites_in_the_perfect_film": 1}}, "rough_addition_to_the_shifts_beside_the_defect_if_it_were_alone,_with_no_background_or_free_carriers,_as_a_point_charge_in_the_film's_calculated_static_permittivity_eV": -0.18, "mean_seconds_for_one_hole_on_16_vCPUs,_with_the_last_two_starting_from_r²SCAN's_orbitals": {"the start in PBEsol": 282, "r²SCAN": 424, "LAK": 540, "HSE06": 2560}, "run_times": ["r²SCAN ground state, with core levels and field gradients, in VASP, 2 runs (168 to 169 atoms): 760 to 842 s each on 16 vCPUs (AMD EPYC).", "single points with a core hole in r²SCAN, then LAK, then HSE06, in VASP, 2 runs (169 atoms): 3,579 to 4,034 s each on 16 vCPUs (Intel Xeon).", "LAK ground state, with core levels and field gradients, in VASP (169 atoms): 923 s on 16 vCPUs (AMD EPYC).", "HSE06 ground state, with core levels and field gradients, in VASP (169 atoms): 3,142 s on 16 vCPUs (AMD EPYC)."]}